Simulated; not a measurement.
{"film": "amorphous In–Ga–Zn oxide (In:Ga:Zn = 1:3:2)", "defect": "one added H", "series": "Added H atoms in amorphous In–Ga–Zn oxide (In:Ga:Zn = 1:3:2), from site to site", "method": "Plane-wave PAW DFT in our DFT code, at the one k-point (¼, ¼, ¼) and at the film's own fixed lattice. r²SCAN found the structures, with the middle of a smooth cutoff at 330 eV in the searches and then at 540 eV. HSE06, DD-PBE0 and HISS are single points at those structures, at 510 eV. DD-PBE0 has 1/ε∞ = 0.294 of exact exchange, by the film's calculated ε∞, and HISS is a double range-separated hybrid. An even number of electrons was relaxed without spin, and then tested for a lower magnetic state in r²SCAN, but in the hybrids only at saddles with a narrow gap. \"HSE06, relaxed\" is no single point, but has each structure converged again in HSE06. At each charge DFT relaxed starting structures about the site, and for a full shell that stayed there a learned potential proposed more. The lowest form at the site was taken, which needn't be the lowest in the cell. Where hops were searched, it then settled, step by step, into any lower minimum that it reaches with its electrons kept, either over less than 0.2 eV or, if that minimum is no hop away, by a way no higher than its lowest hop. Values are for the settled form unless they say otherwise. H was searched throughout one sphere, of radius 3.5 Å about an O, so its forms lie at different places. At +1 it's a hydroxyl. At −1 it was searched as H⁻ on metal, and separately as a hydroxyl beside two electrons that metals trap within 4.2 Å of the H, and a level takes the lower of those in each method unless it says otherwise. That second search mostly began by drawing two metals together as the O between them made way. It had no learned potential, hops or settling, so how fast its form arises is unknown, and charge 0 wasn't started from it. A formation energy has the Fermi level at the conduction edge, counts O from ½O₂ and H from ½H₂ at rest, and has Kumagai and Oba's correction for a charge's images. A level (q/q′) is the Fermi level at which those charges tie. Levels are counted from the same method's conduction edge in the perfect cell, with its atoms at rest, so a negative one is in the gap and a positive one in the band. That edge is at Γ, from a 2×2×2 mesh. Electrons that spread over more than a quarter of the atoms are the band's, and give no value. Atoms' shares and charges, lengths and harmonic wavenumbers are r²SCAN's. A free energy adds the ideal gas and three modes for each atom that comes or goes, and no other change in the film's vibrations or edges. To see whether the glass itself had relaxed, each full shell's form was undone, with any missing O put back in the best of up to 25 holes. A form one hop away wasn't, and may include such a gain. It's the end of one of the lowest few hops, and others may end lower. In, Ga and Zn count as bonded to O within 2.65, 2.35 and 2.5 Å, and to H within 2.45, 2.2 and 2.25. A bond to O is broken or made if it passes that by 0.15 Å on both sides. Coordinates are in Å from the O, the vacant site, the H or the middle of two H.", "film's_making": "The film is modelled by 8 cubic, periodic and stoichiometric cells of 168 atoms, with no surface and no hydrogen of their own. A learned potential cooled each from a melt, at 10 K/ps from 1,900 to 700 K, at no pressure. r²SCAN relaxed the cells to zero pressure, though a cube keeps a shear stress of about 1 GPa, and aged them: it put a vacancy (neutral, and +2) or a proton at each O, or a hydride beside each metal atom, relaxed, undid that and relaxed again, and kept any form that was over 0.04 eV lower with no O–O or metal–metal bond. A wider search can still find lower ones. A sputtered or ALD film isn't made so, and its structure may differ.", "known_errors": "At 34 sites r²SCAN's search was repeated with twice the effort and another seed. Of their 60 forms, 49 kept their energy within 0.05 eV. Seven came out lower, by up to 0.4 eV (about 30% of r²SCAN's gap), and four higher, by up to 0.75. Forms in five compositions were relaxed again in cells eight times as large, in r²SCAN at the lower cutoff and with no new search. Some bare vacancies then gave their electrons to the band, and fell by 0.4 to 1.5 eV (30% of r²SCAN's gap or more), so the small cell can hold forms that a film wouldn't. They were all three neutral ones whose filled level lay within 0.3 eV of the conduction edge, three of 13 from there to 0.7, and seven of nine at +1 within 0.6, but none of 13 deeper forms. With electrons kept at the defect, 39 levels moved by 0.05 eV (root mean square; 4% of that gap), and 81 formation energies by 0.06, but 20 others, in which more than five atoms move over 0.5 Å, by 0.18 (15%). At the same structures, 16 r²SCAN levels differed in VASP by 0.04 eV, and 40 formation energies by 0.07 (root mean squares; 3 and 5% of the gap). From each method's conduction edge, 29 levels lay on average 0.57 eV higher in r²SCAN than in the RPA with G₀W₀'s edge, and 0.40 higher in HSE06 (19 and 14% of G₀W₀'s gap). DD-PBE0's and HISS's differed from the RPA's by 2 and 5% of it (root mean squares), though their gaps are 17% wider. Those tests were made before the hydroxyl was searched at −1. With about twice the starts its energy stayed within 0.05 eV at 17 of 24 sites, fell at six, by up to 0.3 eV (about 25% of r²SCAN's gap), and rose at one, by 0.4. A site then also starts from the whole cell's other minima, which lowered about one in eight, by a median of 0.3 eV and up to 1.2. Others may be missed by as much. In cells eight times as large, 20 forms with two electrons trapped beside one H were relaxed again too. Five of the nine whose filled level lay over r²SCAN's conduction edge or within 0.3 eV of it gave them to the band, but none of 11 deeper ones. With their electrons kept, their levels moved by 0.05 eV (root mean square; 3% of r²SCAN's gap). With the hydroxyl, 13 r²SCAN levels differed in VASP by 0.02 eV (2% of the gap), and 11 lay on average 0.57 eV over the RPA's, HSE06's 0.36 over, DD-PBE0's 0.04 under and HISS's 0.06 over (19, 12, 1 and 2% of G₀W₀'s gap). The correction for images puts its whole charge at the H, which by a model of two point charges lowers its level by about 0.02 eV.", "lab_check": "We found no measured thermodynamic level or formation energy of this defect in an amorphous film, so those and their trends with composition are unchecked. r²SCAN and HSE06 make H a shallow donor in crystalline ZnO, In₂O₃ and β-Ga₂O₃, as H or muonium is observed to be, while DD-PBE0 and HISS put its (+1/−1) level 0.3 eV under β-Ga₂O₃'s conduction edge. In dense amorphous InGaZnO₄ each method makes the lowest H⁺ stabler than the lowest H⁻ up to the conduction edge, in all eight cells, and in HSE06 no neutral atom was stable at any of 58 sites, as measured carriers and muons imply. A hydroxyl beside two trapped electrons, which was searched after that check, is stabler than the cell's lowest H⁺ at the edge in one of them in DD-PBE0 and HISS, and in none in r²SCAN or HSE06. With no bar set, H⁻'s filled level there (at the 50 or so sites where it stood out from the valence band) was on average 27% shallower in HSE06 than a measured state that grows with H but may be OH's, and 3 to 6% deeper in HISS and DD-PBE0. Five of hydrogen's harmonic wavenumbers in crystalline ZnO and In₂O₃ were 5.3% from measured ones in r²SCAN (root mean square, with the stretches' anharmonicity taken out), which just misses our bar of 5%. HSE06's gap of amorphous InGaZnO₄ is 21% under measured ones, and DD-PBE0's and HISS's are 8 to 9% over.", "cell": {"atoms": "In12 Ga36 Zn24 O96", "side_Å": 12.82, "film's_density_g/cm³": 5.48}, "site": "cell 1, site 116, an O that was chosen at random, apart from its cell's others", "cell's_gap_eV": {"r²SCAN": 1.62, "HSE06": 2.77, "DD-PBE0": 3.9, "HISS": 3.68, "HSE06, relaxed": 2.83}, "calculated_static_permittivity_in_the_correction": 11.3, "charges": [{"charge": "+1", "starting_structures": "59, of which 16 went to another place or bonding", "hydrogen_is": "a hydroxyl", "hydrogen": [{"nearest_O_Å": 0.997, "next_O_Å": 1.62, "between_those_O_Å": 2.57, "nearest_O's_metals": "Ga at 1.84 Å (4 O), In at 2.17 Å (6 O)", "Bader_charge_e": 0.64}], "from_the_chosen_site_Å": 3.72, "film's_change": {"furthest_move": "Zn by 0.82 Å", "move_over_0.5_Å": "1 Zn and 1 O", "bonds_broken": "1 Ga–O and 1 Zn–O"}, "atoms_within_3.5_Å_xyz": "H 0.00 0.00 0.00; O 0.40 0.83 0.38; O -1.01 -1.26 -0.10; Zn -2.38 0.06 -0.03; Ga 1.79 0.56 1.55; O -0.14 1.20 -2.22; In 1.38 2.12 -1.05; Zn -0.90 -2.34 -1.75; In -0.91 -2.51 1.54; O 2.06 -1.12 2.13; O -2.70 1.55 -1.08; Ga 0.87 0.05 -3.23; O 3.01 1.59 0.57", "H's_wavenumbers_cm⁻¹": [3050, 1127, 934], "formation_energy_eV": {"r²SCAN": -0.63, "HSE06": -0.44, "DD-PBE0": 0.0, "HISS": -0.16, "HSE06, relaxed": -0.39}, "of_which_the_images'_correction_in_r²SCAN_eV": 0.13, "to_add_for_a_free_energy_eV": {"for its H, against 0.05 bar of H₂": {"100 °C": 0.43}}}, {"charge": "0", "searched_without": "any start from the hydroxyl beside trapped electrons, which with one electron may be a form too, and the lowest", "starting_structures": "2, of which 2 gave electrons to the conduction band", "no_form": "r²SCAN found none here, and the hybrids weren't tried."}, {"charge": "−1", "searched_as": "H⁻ on metal", "starting_structures": "45, of which 14 went to another place or bonding and 5 gave electrons to the conduction band", "hydrogen_is": "H on metal", "hydrogen": [{"nearest_O_Å": 2.79, "its_metals": "Zn at 1.69 Å (3 O), Zn at 2.06 Å (4 O)", "Bader_charge_e": -0.49}], "from_the_chosen_site_Å": 3.8, "film's_change": {"furthest_move": "O by 1.24 Å", "move_over_0.5_Å": "2 O and 1 Ga", "bonds_broken": "1 In–O, 1 Ga–O and 1 Zn–O", "bonds_made": "1 Ga–O and 1 Zn–O"}, "atoms_within_3.5_Å_xyz": "H 0.00 0.00 0.00; Zn 0.38 0.04 -1.65; Zn 0.10 -0.67 1.95; Ga -2.46 0.29 0.35; O -1.97 -0.59 1.88; O -2.51 -0.88 -1.04; O 2.24 0.70 -1.72; O 0.89 -1.79 -2.12; O -0.79 1.71 2.30; O 0.93 -2.43 1.45; O -2.34 1.99 -0.59; In 0.91 -2.99 -0.51; O 1.96 -0.24 2.58; O -0.61 1.05 -3.03; Zn -1.31 2.96 0.89", "H's_wavenumbers_cm⁻¹": [1294, 664, 580], "highest_filled_Kohn–Sham_level_with_over_8%_on_H,_where_near_or_over_the_valence_edge_eV": {"r²SCAN": -1.34, "HSE06": -2.37, "DD-PBE0": -3.47, "HISS": -3.17, "HSE06, relaxed": -2.42}, "formation_energy_eV": {"r²SCAN": 0.98, "HSE06": 0.78, "DD-PBE0": 0.27, "HISS": 0.34, "HSE06, relaxed": 0.73}, "of_which_the_images'_correction_in_r²SCAN_eV": 0.12, "to_add_for_a_free_energy_eV": {"for its H, against 0.05 bar of H₂": {"100 °C": 0.27}}}, {"charge": "−1", "searched_as": "a hydroxyl beside two trapped electrons", "starting_structures": "96, of which 16 went to another place or bonding, 14 gave electrons to the conduction band and 3 trapped their charge elsewhere in the film", "hydrogen_is": "a hydroxyl", "hydrogen": [{"nearest_O_Å": 0.971, "next_O_Å": 2.21, "between_those_O_Å": 3.12, "nearest_O's_metals": "Ga at 2.05 Å (5 O), Zn at 2.09 Å (4 O), Zn at 2.30 Å (5 O)", "Bader_charge_e": 0.57}], "trapped_electrons": {"of_the_highest_filled_level": "Ga with 3 O has 25% (and gains 0.77 e), Zn with 3 O has 19% (and gains 0.38 e)", "closest_of_those_metals": "Ga–Zn at 2.38 Å, against 2.85 in the perfect film"}, "from_the_chosen_site_Å": 3.33, "film's_change": {"furthest_move": "O by 2.25 Å", "move_over_0.5_Å": "2 O", "bonds_broken": "1 Ga–O and 2 Zn–O", "bonds_made": "3 Zn–O"}, "atoms_within_3.5_Å_xyz": "H 0.00 0.00 0.00; O -0.37 -0.89 -0.10; O 0.09 2.18 -0.36; Zn 0.24 -1.18 -2.08; Zn -1.44 1.85 0.81; Ga -2.40 -0.83 0.16; O -2.47 0.92 -0.75; O 2.04 -0.46 -1.79; Zn -0.11 -1.98 1.91; In 2.20 2.14 0.13; O 1.66 1.71 2.16; O -2.10 -1.67 1.80; Ga -0.16 1.63 2.81; O 3.27 0.20 0.59; O 1.74 -1.44 2.49; O -0.87 -0.15 -3.29; Ga 2.55 0.14 2.32", "H's_wavenumbers_cm⁻¹": [3630, 896, 719], "trapped_electrons'_Kohn–Sham_level_eV": {"r²SCAN": -0.53, "HSE06": -1.2, "DD-PBE0": -2.2, "HISS": -1.75, "HSE06, relaxed": -1.24}, "formation_energy_eV": {"r²SCAN": 0.22, "HSE06": -0.03, "DD-PBE0": -0.51, "HISS": -0.38, "HSE06, relaxed": -0.07}, "of_which_the_images'_correction_in_r²SCAN_eV": 0.12, "to_add_for_a_free_energy_eV": {"for its H, against 0.05 bar of H₂": {"100 °C": 0.44}}, "relaxed_at_+1,_in_r²SCAN_at_the_lower_cutoff": {"over_the_form_given_at_+1_eV": 0.75, "film's_furthest_atom_from_its_first_place_Å": 2.25}}], "level_(+1/−1)_from_the_conduction_edge_eV": {"r²SCAN": 0.43, "HSE06": 0.21, "DD-PBE0": -0.26, "HISS": -0.11, "HSE06, relaxed": 0.16}, "that_level_with_each_form_at_−1_eV": {"searched as H⁻ on metal": {"r²SCAN": 0.81, "HSE06": 0.61, "DD-PBE0": 0.13, "HISS": 0.25, "HSE06, relaxed": 0.56}, "searched as a hydroxyl beside two trapped electrons": {"r²SCAN": 0.43, "HSE06": 0.21, "DD-PBE0": -0.26, "HISS": -0.11, "HSE06, relaxed": 0.16}}, "stable_charge_at_the_conduction_edge,_before_any_hop": {"r²SCAN": "+1", "HSE06": "+1", "DD-PBE0": "−1", "HISS": "−1", "HSE06, relaxed": "+1"}, "those_methods_agree_on_it": false, "notes": ["At charge +1, it settled outside the places or the bonding that were searched, and the values are for where it went.", "In the first form at −1, it settled outside the places or the bonding that were searched, and the values are for where it went.", "In the second form at −1, the film doesn't go back once the defect is undone, but in r²SCAN stays 1.24 eV over where it began."], "note_on_the_runs": "A run of rough relaxations has up to four, with the time of all and the steps of the longest.", "run_times": ["rough r²SCAN relaxations of a search, in our DFT code, 33 runs (168 to 169 atoms): 72 to 603 s each on 8 vCPUs (AMD EPYC).", "relaxations with a learned potential, and not DFT, 2 runs (169 atoms): 5 to 7 s each on one shared H100.", "r²SCAN relaxation and single point, in our DFT code, 4 runs (168 to 169 atoms): 174 to 339 s each on 8 vCPUs (AMD EPYC, Intel Xeon).", "single points in HSE06, DD-PBE0, HISS, with the search for lower states, in our DFT code, 3 runs (168 to 169 atoms): 44 to 48 s each on one H200.", "HSE06 relaxation and single point, in our DFT code, 3 runs (168 to 169 atoms): 25 to 29 s each on one H200.", "r²SCAN force constants by finite differences, in our DFT code, 3 runs (169 atoms): 214 to 747 s each on 8 vCPUs (AMD EPYC, Intel Xeon).", "the molecule H₂ in each method, in our DFT code (2 atoms): 68 s on one H200.", "rough r²SCAN relaxations of a search, in our DFT code, 26 runs (168 to 169 atoms): 172 to 1,868 s each on 4 vCPUs (AMD EPYC, Intel Xeon).", "single points in HSE06, DD-PBE0, HISS, with the search for lower states, in our DFT code (169 atoms): 50 s on one H100.", "HSE06 relaxation and single point, in our DFT code (169 atoms): 26 s on one H100.", "rough r²SCAN relaxations of a search, in our DFT code (168 atoms): 8 s on one H200.", "r²SCAN relaxation and single point, in our DFT code (168 atoms): 15 s on one H200.", "single points in r²SCAN, HSE06, DD-PBE0, HISS, with the search for lower states, in our DFT code (168 atoms): 123 s on one H200.", "single points in HSE06, with the search for lower states, in our DFT code (168 atoms): 35 s on one H200."]}